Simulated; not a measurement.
{"formula": "Ca2InGe2", "space_group": "P4/mbm", "property": "electric field gradients and quadrupole couplings", "method": {"name": "r²SCAN", "program": "dft", "known_error": "In our tests on 74 crystals, 83 quadrupole couplings of various elements lay typically 10% from the measured ones, and within 25% four times in five, though small ones can be far off."}, "notes": ["The gradients are for atoms at rest. Vzz is the tensor's principal value of largest size. A coupling is the size of eQVzz/h, for the isotope's tabulated quadrupole moment Q (Stone, IAEA, INDC(NDS)-0833, 2021).", "Spin–orbit coupling is left out, which can move the gradients at and beside In. In our tests it moved some heavy elements' by next to nothing, and Bi's in Bi₂Se₃ by over half."], "caution": "Some of these results are doubtful; see the notes after them.", "values": {"sites": {"Ca": {"Vzz_1e21_V_per_m2": 1.24, "asymmetry": 0.59, "isotope": "43Ca", "quadrupole_coupling_size_MHz": 1.23, "highest_NQR_line_MHz": 0.253}, "In": {"Vzz_1e21_V_per_m2": -5.81, "asymmetry": 0.0, "Vzz_axis": "along c", "isotope": "115In", "quadrupole_coupling_size_MHz": 108, "highest_NQR_line_MHz": 18.1}, "Ge": {"Vzz_1e21_V_per_m2": -14.6, "asymmetry": 0.18, "isotope": "73Ge", "quadrupole_coupling_size_MHz": 69.0, "highest_NQR_line_MHz": 11.5}}}, "structure": {"cell": {"a": 7.283, "c": 4.528}, "sites": [["Ca", "4g", 0.1746, 0.6746, 0], ["In", "2b", 0, 0, 0.5], ["Ge", "4h", 0.3779, 0.8779, 0.5]], "relaxed_in": "r²SCAN", "starting_structure": "a calculated one from the Alexandria database"}, "ground_state": {"method": "r²SCAN", "program": "dft", "energy_above_hull_meV_per_atom": 28, "magnetic_order": "none"}, "notes_on_the_results": {"notes": ["By Löwdin's projections, In's p orbital along the axis of Vzz holds 0.90 electrons, and the two across it 0.64 each on average. These counts move charge from anions to cations, so they compare only between sites with like neighbours, and to about 0.03 electron. In our tests such counts followed large changes of a gradient, but not always those of about 10%.", "At Ca and Ge, a coarser mesh of k-points may change the gradient by up to a quarter, or by 0.04 × 10²¹ V/m² where it is small."]}, "run_times": {"this_property": ["r²SCAN single point with electric field gradients, 2 runs (10 atoms): 10 s (784 k-points) and 15 s (1,664 k-points) on 16 vCPUs (AMD EPYC).", "r²SCAN single point (10 atoms, 350 k-points): 25 s on 4 vCPUs (AMD EPYC).", "Together these used 8.3 vCPU-minutes."]}}